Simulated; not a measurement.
{"formula": "Rb3Ac(AsO4)2", "space_group": "P-3m1", "property": "Bader charges", "method": {"name": "r²SCAN, with Bader's analysis of the density", "program": "our DFT code", "known_error": "In our tests on over 100 crystals, our DFT code's and VASP's mean charges of an element differed by 0.01 e in the median, and by about 0.3 e at most, in perchlorates, where our DFT code's match a calculation with all the electrons."}, "notes": ["Sites are numbered by element in the order of the structure's list, and are given only where an element's atoms differ by 0.05 e or more.", "A Bader charge is not an oxidation state: in a salt it's usually smaller, and in an alloy it also counts how the atoms share the space.", "Our own script averages the atoms' charges, and gives any maximum of the density on a bond between two like atoms of a non-metal or metalloid to those atoms.", "The values leave out spin–orbit coupling.", "The remaining notes are on the crystal's structure and ground state.", "The gap in r²SCAN is typically 20 to 30% too narrow, by our tests."], "values": {"mean_charges_e": {"Rb": 0.88, "Ac": 2.37, "As": 2.79, "O": -1.32}, "charges_of_unlike_sites_e": {"O1": -1.26, "O2": -1.34}, "mean_basin_volumes_Å3": {"Rb": 26.7, "Ac": 21.8, "As": 8.0, "O": 18.5}}, "structure": {"cell": {"a": 6.164, "c": 8.087}, "sites": [["Rb", "1a", 0, 0, 0], ["Rb", "2d", "1/3", "2/3", 0.292], ["Ac", "1b", 0, 0, 0.5], ["As", "2d", "1/3", "2/3", 0.7614], ["O", "2d", "1/3", "2/3", 0.9654], ["O", "6i", 0.1851, 0.8149, 0.6816]], "relaxed_in": "r²SCAN", "starting_structure": "a calculated one from the Alexandria database"}, "ground_state": {"method": "r²SCAN", "program": "our DFT code", "energy_above_hull_meV_per_atom": 16, "magnetic_order": "none"}, "run_times": {"this_property": ["Our DFT code, r²SCAN single point with Bader charges (14 atoms, 144 k-points): 30 s on 4 vCPUs (Intel Xeon)."]}}